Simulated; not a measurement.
{"formula": "Ag14AuAl", "space_group": "Amm2", "property": "orbital make-up of the electronic states", "method": {"name": "r²SCAN, with Löwdin's projections of the states", "program": "our DFT code", "known_error": "In our tests on 61 crystals, our DFT code and VASP agreed within 0.05 eV on a centre and 1 point on a share nine times in ten, but another choice of orbitals often changes a share by 10 to 60% of itself, and typically moves a centre by 0.1 eV, or by 0.3 for an early metal's d and 0.7 for a metal's p."}, "notes": ["Our DFT code projects the states on free atoms' orbitals, made orthogonal by Löwdin's method, and our own script averages over energy, so counts and shares are approximate.", "A shell's centre is the mean energy of the middle 80% of its filled states, over all its element's atoms, and its marks are the means around their 10% and 90% points. Its count includes its share of the bonds, so a formally empty shell has one too.", "Energies are from the Fermi level, and states are counted down to −12 eV, or −17 for Al 3p. A shell may have gaps between its marks, so its centre is a mean and needn't be a level. Weight in a distant band can pull a mark far out, and the centre too.", "Densities of states are of both spins, and are converged to about 5%, except beside narrow peaks and in dips. Those at the Fermi level are averaged over about 0.1 eV, so beside a steep edge they take in its tail.", "These states are calculated without spin–orbit coupling, which would split Au 5d."], "caution": "Some of these results are doubtful; see the notes after them.", "values": {"filled_shells": {"Ag 4d": {"electrons_per_atom": 9.9, "centre_eV": -4.85, "lower_mark_eV": -6.3, "upper_mark_eV": -3.5}, "Au 5d": {"electrons_per_atom": 9.8, "centre_eV": -4.73, "lower_mark_eV": -6.4, "upper_mark_eV": -3.1}, "Al 3p": {"electrons_per_atom": 2.7, "centre_eV": -3.52, "lower_mark_eV": -6.7, "upper_mark_eV": -0.5}}, "states_at_the_fermi_level_per_eV_per_atom": 0.25, "mean_states_per_eV_per_atom_in_ranges_from_the_fermi_level": {"−1.5 to 0 eV": 0.25, "−0.3 to 0 eV": 0.23, "0 to 0.3 eV": 0.28, "0 to 1.5 eV": 0.26}, "shares_at_the_fermi_level_percent": {"Ag 4d": 13, "Al 3p": 13, "Au 5d": 2, "the rest": 72}, "states_at_the_fermi_level_per_eV_per_atom_of_its_element": {"Ag 4d": 0.038, "Au 5d": 0.067, "Al 3p": 0.51}}, "structure": {"cell": {"a": 9.474, "b": 5.741, "c": 10.087}, "sites": [["Ag", "2a", 0, 0, 0.001], ["Ag", "2a", 0, 0, 0.5], ["Ag", "4c", 0.2473, 0, 0.6655], ["Ag", "4c", 0.2522, 0, 0.1671], ["Ag", "4d", 0, 0.249, 0.2513], ["Ag", "4e", 0.5, 0.2498, 0.5808], ["Ag", "8f", 0.2525, 0.2479, 0.4154], ["Au", "2b", 0.5, 0, 0.8301], ["Al", "2b", 0.5, 0, 0.3296]], "relaxed_in": "r²SCAN", "starting_structure": "a calculated one from the Alexandria database"}, "ground_state": {"method": "r²SCAN", "program": "our DFT code", "energy_above_hull_meV_per_atom": 26, "magnetic_order": "none"}, "notes_on_the_results": {"notes": ["Within 1.5 eV of the Fermi level the density of states, per eV and atom and averaged over about 0.1 eV, is highest (0.32) at +0.30 eV. Within 1.5 eV of the Fermi level it is lowest (0.21) at −0.55 eV.", "The rest of the states lies in shells that aren't named, such as most elements' outer s, or in no orbital, as between the atoms. At the Fermi level it is so large that the named shells are a poor description. Most metals' empty p shells aren't projected on, so their neighbours' counts and shares take in part of that weight."]}, "run_times": {"this_property": ["Our DFT code, r²SCAN single point with density of states (16 atoms, 196 k-points, 1,183-point k-mesh for the density of states): 82 s on 16 vCPUs (AMD EPYC)."]}}